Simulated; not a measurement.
{"fragment": "Si2Cl6", "formula": "Si2Cl6", "face": "ScSi(010)", "about": "Part of a network of reactions for the thermal atomic layer deposition of ScSi on itself. The slab was cut from the crystal at rev-vdW-DF2's lattice (a = 3.975, b = 9.870, c = 3.658 Å), and is 7.6 Å thick, with its lowest 50% of atoms held and Sc and Si outermost. In rev-vdW-DF2 it had the lowest surface energy of 26 endings of 9 low-index faces that aren't polar, each in its smallest cell, at chemical potentials midway between those of the film's equilibria with its two neighbouring solids. In rev-vdW-DF2's tests of this slab with Cl, CO and an adatom, a finer k-mesh than the energies' moved an energy of adsorption by up to 0.01 eV (0.6%), a wider cell (where the site was the same) by 0.007 eV (0.3%), and more held layers by 0.02 eV (1.1%), where the percentages are of those energies' mean size. Its low work function can bring the program's warning of density in the vacuum, but 7.5 Å more vacuum moved the energies of HN(CH₃)₂, CH₃ and Br by at most 0.001 eV (0.1% of their binding).", "method": "Plane-wave PAW DFT. rev-vdW-DF2 made the structures and vibrations, from starts that learned potentials proposed, and r²SCAN+rVV10, optB88-vdW and RPBE are single points on those structures. optB88-vdW is close kin to rev-vdW-DF2, so their agreement shows little, and RPBE has no dispersion, so it binds large fragments too weakly. A star marks what is adsorbed. Each fragment is alone in its cell on a clean face, where a film that grows is crowded and rough. Energies are electronic, with no zero-point energy unless they say so. The slab is Sc32Si32, with its lowest 32 atoms held, in a cell of 1.16 nm² by 27.5 Å, with a dipole correction. Its k-mesh is 2×2 shifted for structures and 3×3 for energies, which are extrapolated from a Gaussian smearing of 0.2 eV. Each energy had a search for lower electronic states. rev-vdW-DF2's also tested for a magnet, and the other methods have spin only where it found one. Free molecules and solids were relaxed in rev-vdW-DF2 too, in cells and meshes of their own, and each method has one cutoff for them and the slab. Atoms count as bonded within 1.22 times the sum of their covalent radii plus 0.1 Å, and hollows of different stacking aren't told apart. Wavenumbers are with the slab held still, so by the reduced mass the stretch of a bond to one of its atoms is too low, by up to about half where that atom is much the lighter.", "search": "The learned potential PET-MAD relaxed 112 starts, which were made by bringing the free molecule down onto the face, so a form that lies behind a barrier isn't among them. It then tried 96 changes to the lowest. Another learned potential relaxed 144 more starts. DFT relaxed 3 of the proposed structures.", "known_errors": ["Against 9 binding energies of H, O and small molecules on Ru, Rh and Ir, derived from measurements, the mean absolute error was 0.33 eV (29% of the mean size) in rev-vdW-DF2, 0.49 (43%) in r²SCAN+rVV10, 0.33 (29%) in optB88-vdW and 0.29 (25%) in RPBE. In rev-vdW-DF2, all of them were too strong. RPBE's error is mostly that of NH₃ and two alkanes, which it binds too weakly or not at all. In rev-vdW-DF2, 7 differences between them of over 0.2 eV (0.61 on average) were 25% off, and 100% had the right sign. So rev-vdW-DF2 missed our pass mark (0.2 eV and 25%, with differences under 50% off and 85% right in sign). Trends between faces are barely tested. No measured case had a halogen, a precursor or a large ligand, or was on Mo or a compound.", "A random 75 early fragments were searched again, about three times as hard and from another seed. In rev-vdW-DF2 that found a state over 0.1 eV lower (3% of a mean formation energy) in 6 of them, by at most 0.8 eV. The larger ones among them had had about 50 to 65 starts on PET-MAD, where later ones have 112."], "first_starts_that_became_something_else_on_PET-MAD": {"SiCl2SiCl3* + Cl*": 46, "SiCl3Si* + 3 Cl*": 19, "SiCl3SiCl* + 2 Cl*": 4, "SiCl2SiCl2* + 2 Cl*": 1, "others": 2}, "adsorption_energy_eV": {"reaction": "Si2Cl6(g) → Si2Cl6*", "rev-vdW-DF2": -3.79, "r²SCAN+rVV10": -3.77, "optB88-vdW": -4.02, "RPBE": -2.17, "range": "1.85 eV, 54% of their mean size (0.25 eV without RPBE)", "signs": "agree"}, "formation_energy_eV": {"reaction": "6 HCl(g) + 2 SiH4(g) → Si2Cl6* + 7 H2(g)", "rev-vdW-DF2": -8.53, "r²SCAN+rVV10": -8.69, "optB88-vdW": -8.93, "RPBE": -6.18, "range": "2.75 eV, 34% of their mean size (0.40 eV without RPBE)", "signs": "agree"}, "desorption": {"about": "Whole, by detailed balance with an ideal gas, assuming that every collision sticks with no barrier, on 15 sites a nm². It may react sooner. The adsorbate's atoms vibrate harmonically on a rigid slab, with imaginary modes and those under 50 cm⁻¹ raised to that, which understates the entropy of what is loosely bound.", "°C": [200, 300, 400], "rev-vdW-DF2_zero_point_change_on_adsorbing_eV": -0.03, "free_energy_of_adsorption_at_10_Pa_eV": {"rev-vdW-DF2": [-2.5, -2.24, -1.98], "r²SCAN+rVV10": [-2.48, -2.22, -1.97], "optB88-vdW": [-2.73, -2.47, -2.21], "RPBE": [-0.88, -0.62, -0.36]}, "log10_rate_constant_per_s": {"rev-vdW-DF2": [-22.9, -16.0, -11.2], "r²SCAN+rVV10": [-22.7, -15.9, -11.1], "optB88-vdW": [-25.4, -18.1, -13.0], "RPBE": [-5.7, -1.8, 0.9], "range": [19.7, 16.3, 13.9], "range_without_RPBE": [2.7, 2.2, 1.9]}}, "in_rev-vdW-DF2": {"bonded": "Cl to 1 Sc (×4); Si to 2 Sc", "bonds_to_the_slab_Å": {"Cl1–Sc(s)": [2.66], "Cl4–Sc(s)": [2.66], "Si5–Sc(s)": [2.98, 3.0], "Cl6–Sc(s)": [2.49], "Cl8–Sc(s)": [2.49]}, "own_bonds_Å": {"Cl1–Si2": 2.17, "Si2–Cl3": 2.06, "Si2–Cl4": 2.18, "Si2–Si5": 2.44, "Si5–Cl6": 2.51, "Si5–Cl7": 2.12, "Si5–Cl8": 2.52}, "bader_charge_e": -1.58, "bader_charges_e": {"Cl1": -0.75, "Si2": 1.71, "Cl3": -0.71, "Cl4": -0.75, "Si5": 1.02, "Cl6": -0.69, "Cl7": -0.72, "Cl8": -0.68}, "work_function_eV": {"clean": 2.93, "with_it": 4.3}, "d_band_centre_of_the_bonded_atoms_when_clean_eV": 1.38, "largest_move_of_a_slab_atom_Å": 0.17, "wavenumbers_cm-1": "12i 33 38 60 67 83 93 95 110 121 131 131 157 161 171 197 219 240 245 286 395 454 462 533", "structure_Å": "Cl1 0.00 0.00 2.72; Si2 -2.10 0.18 3.26; Cl3 -1.98 0.31 5.32; Cl4 -2.46 2.26 2.73; Si5 -3.64 -1.50 2.41; Cl6 -5.39 0.30 2.57; Cl7 -4.45 -2.39 4.15; Cl8 -1.69 -3.09 2.56; Sc(s) 0.15 -0.29 0.09; Sc(s) -2.76 2.39 0.09; Sc(s) -5.24 -0.32 0.16; Sc(s) -2.35 -2.98 0.16"}, "doubts": ["Some of these results are doubtful; see the notes after them."], "notes_on_the_results": {"doubts": ["In DFT 2 of its 3 starts didn't stay whole, and the lowest of those became SiCl2SiCl3* + Cl*, so this minimum may be a high and short-lived one, whose energy is no guide to how strongly the face binds it."]}, "run_times": ["a search for a fragment's poses with the learned potential PET-MAD (72 atoms): 741 s on 16 vCPUs (AMD EPYC).", "relaxations with a learned potential, and not DFT (72 atoms): 19 s on one shared H100.", "rev-vdW-DF2 relaxation of a slab, 4 runs (64 to 72 atoms): 66 to 278 s each on 16 vCPUs (AMD EPYC, Intel Xeon).", "rev-vdW-DF2 single point on a slab, with a search for lower electronic states, 3 runs (64 to 72 atoms): 44 to 457 s each on 16 vCPUs (AMD EPYC, Intel Xeon).", "r²SCAN+rVV10 single point on a slab, with a search for lower electronic states, 2 runs (64 to 72 atoms): 90 to 309 s each on 16 vCPUs (AMD EPYC, Intel Xeon).", "optB88-vdW single point on a slab, with a search for lower electronic states, 2 runs (64 to 72 atoms): 57 to 71 s each on 16 vCPUs (Intel Xeon).", "RPBE single point on a slab, with a search for lower electronic states, 2 runs (64 to 72 atoms): 38 to 65 s each on 16 vCPUs (AMD EPYC, Intel Xeon).", "rev-vdW-DF2 force constants of an adsorbate by finite differences in the DFT code, 2 runs (72 atoms): 541 to 1,003 s each on 16 vCPUs (Intel Xeon)."]}